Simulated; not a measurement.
{"formula": "Ca3Tl5", "space_group": "Cmcm", "property": "relaxed structure and formation energy", "method": {"name": "r²SCAN", "program": "our DFT code", "known_error": "On alloys and other crystals with few anions or none in our tests, it missed measured formation enthalpies by 0.05 eV per atom and volumes by 1.5% on average. Its competing phases and elements may have used one too. Put on one zero, their energies agreed within 0.13 meV per atom in nine of ten, but about one magnetic run in fifty ended in another state."}, "notes": ["A learned potential took the relaxation's first steps, and DFT finished it. No distortion of lower symmetry was looked for, except any that an order of spins or orbitals brings, so the crystal may be unstable against one.", "The values with spin–orbit coupling rest on a further run, with no atom moved. All the others leave it out. In our tests on six compounds, our DFT code and VASP differed by 0.01 eV per atom on average in the coupling's effect on the formation energy.", "The hull is built from a list of measured and predicted phases of these elements, in the same method. Most of those were relaxed by a learned potential and then loosely by DFT, which in a few left the potential's cell as it was.", "Without spin–orbit coupling, which lowers free atoms of Tl, Pb, Bi and Po, the cohesive energy is too high.", "The states at the Fermi level are averaged over about 0.1 eV.", "A label such as Ca1 counts that element's sites, in the structure's order.", "The formation energy is relative to fcc Ca and hcp Tl.", "Our list of phases has no other structure of this formula, so none was compared."], "values": {"formation_energy_eV_per_atom": -0.409, "energy_above_hull_meV_per_atom": 1, "cohesive_energy_eV_per_atom": 2.49, "band_gap_eV": 0.0, "states_at_fermi_level_per_eV_per_atom": 0.4, "unenhanced_sommerfeld_coefficient_mJ_per_K2_per_mol_of_atoms": 0.94, "density_g_per_cm3": 8.3, "volume_Å3_per_atom": 28.56, "magnetic_order": "none", "formation_energy_with_spin_orbit_eV_per_atom": -0.464, "band_gap_with_spin_orbit_eV": 0.0, "states_at_fermi_level_with_spin_orbit_per_eV_per_atom": 0.4, "dimensions_of_bonding": 3, "is_polar": false, "nearest_neighbours_Å": {"Ca–Tl": 3.2, "Tl–Tl": 3.2}, "neighbours": {"Ca1": "9 Tl at 3.20 to 3.46 Å", "Ca2": "10 Tl at 3.33 to 3.47 Å", "Tl1": "8 Tl at 3.25 to 3.77 Å and 5 Ca (1 at 3.28 and 4 at 3.47 Å)", "Tl2": "5 Tl at 3.20 to 3.77 Å and 6 Ca at 3.20 to 3.41 Å", "Tl3": "4 Tl (2 at 3.20, 1 at 3.25 and 1 at 3.43 Å) and 6 Ca at 3.30 to 3.46 Å"}, "lowest_mixture_of_other_formulas": [{"formula": "CaTl2", "space_group": "P6_3/mmc", "share_of_atoms": 0.75, "formation_energy_eV_per_atom": -0.371, "structure_is_by_analogy": true}, {"formula": "CaTl", "space_group": "Pm-3m", "share_of_atoms": 0.25, "formation_energy_eV_per_atom": -0.528, "structure_is_from": "the Materials Project"}], "energy_above_that_mixture_meV_per_atom": 1}, "structure": {"cell": {"a": 10.277, "b": 8.344, "c": 10.657}, "sites": [["Ca", "4c", 0, 0.0805, 0.25], ["Ca", "8e", 0.2854, 0, 0], ["Tl", "4c", 0, 0.4739, 0.25], ["Tl", "8f", 0, 0.2046, 0.5342], ["Tl", "8g", 0.2142, 0.7612, 0.25]], "relaxed_in": "r²SCAN", "before_relaxation": {"source": "a calculated one from the Materials Project", "space_group": "Cmcm", "cell": {"a": 10.363, "b": 8.247, "c": 10.721}, "sites": [["Ca", "4c", 0, 0.0822, 0.25], ["Ca", "8e", 0.2853, 0, 0], ["Tl", "4c", 0, 0.4784, 0.25], ["Tl", "8f", 0, 0.2042, 0.5336], ["Tl", "8g", 0.216, 0.7655, 0.25]]}}, "notes_on_the_results": {"notes": ["The relaxed crystal is itself among the listed phases, one from the Materials Project, and the Materials Project or the COD lists a sample in its space group.", "No moments survive from a start with parallel spins."]}, "run_times": {"relaxation_and_ground_state": ["Our DFT code, r²SCAN single point, 2 runs (16 atoms): 19 s (96 k-points, light settings) and 34 s (32 k-points, spin-polarised) on 4 vCPUs (AMD EPYC).", "Our DFT code, r²SCAN single point, 2 runs (16 atoms): 13 s (192 k-points) and 13 s (96 k-points, spin-polarised, light settings) on 16 vCPUs (AMD EPYC).", "Our DFT code, r²SCAN relaxation (16 atoms, 96 k-points, 8 steps): 36 s on 16 vCPUs (AMD EPYC).", "Our DFT code, r²SCAN single point with band energies (16 atoms, 96 k-points, bands at 109 k-points): 26 s on 16 vCPUs (AMD EPYC).", "Our DFT code, r²SCAN single point with density of states (16 atoms, 63 k-points, 504-point k-mesh for the density of states): 18 s on 16 vCPUs (AMD EPYC).", "Our DFT code, r²SCAN+SOC single point with density of states (16 atoms, 63 k-points, 504-point k-mesh for the density of states): 80 s on 16 vCPUs (AMD EPYC).", "Together these used 53 vCPU-minutes."]}}